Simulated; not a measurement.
{"formula": "Y2ScPd9", "space_group": "P4/mmm", "property": "relaxed structure and formation energy", "method": {"name": "r²SCAN", "program": "dft", "known_error": "On alloys and other crystals with few anions or none in our tests, it missed measured formation enthalpies by 0.05 eV per atom and volumes by 1.5% on average. Its competing phases and elements may have used any of our builds. Put on one zero, their energies agreed within 0.13 meV per atom in nine of ten, but about one magnetic run in fifty ended in another state."}, "notes": ["A learned potential took the relaxation's first steps, and DFT finished it. No distortion of lower symmetry was looked for, except any that an order of spins or orbitals brings, so the crystal may be unstable against one.", "The hull is built from a list of measured and predicted phases of these elements, in the same method. Most of those were relaxed by a learned potential and then loosely by DFT, which in a few left the potential's cell as it was.", "In our tests the cohesive energies of 22 transition metals missed by 0.4 eV per atom on average, and a compound carries its elements' errors in proportion.", "The states at the Fermi level are averaged over about 0.1 eV.", "A label such as Pd1 counts that element's sites, in the structure's order.", "The formation energy is relative to hcp Y (ferromagnetic in r²SCAN, unlike the real metal; the moments lower that metal by about 40 meV per Y atom), hcp Sc (ferromagnetic in r²SCAN, unlike the real metal; the moments lower that metal by about 40 meV per Sc atom) and fcc Pd (ferromagnetic in r²SCAN, unlike the real metal; the moments lower that metal by about 10 meV per Pd atom).", "Our list of phases has no other structure of this formula, so none was compared."], "values": {"formation_energy_eV_per_atom": -0.874, "energy_above_hull_meV_per_atom": 4, "cohesive_energy_eV_per_atom": 4.97, "band_gap_eV": 0.0, "states_at_fermi_level_per_eV_per_atom": 0.42, "unenhanced_sommerfeld_coefficient_mJ_per_K2_per_mol_of_atoms": 0.99, "density_g_per_cm3": 9.79, "volume_Å3_per_atom": 16.68, "magnetic_order": "none", "dimensions_of_bonding": 3, "is_polar": false, "nearest_neighbours_Å": {"Pd–Pd": 2.8, "Sc–Pd": 2.8, "Y–Pd": 2.87}, "neighbours": {"Y": "12 Pd (4 at 2.87 and 8 at 2.90 Å) [cuboctahedron]", "Sc": "12 Pd (8 at 2.80 and 4 at 2.87 Å) [cuboctahedron]", "Pd1": "8 Pd at 2.80 Å and 4 Sc at 2.87 Å [cuboctahedron]", "Pd2": "8 Pd (4 at 2.87 and 4 at 2.89 Å) and 4 Y at 2.90 Å [cuboctahedron]", "Pd3": "4 Y at 2.87 Å and 8 Pd (4 at 2.89 and 4 at 2.91 Å) [cuboctahedron]", "Pd4": "2 Sc at 2.80 Å, 8 Pd (2 at 2.80, 4 at 2.87 and 2 at 2.91 Å) and 2 Y at 2.90 Å [cuboctahedron]"}, "shortest_distances_of_other_pairs_Å": {"Y–Sc": 3.99}, "lowest_mixture_of_other_formulas": [{"formula": "YPd3", "space_group": "Pm-3m", "share_of_atoms": 0.667, "formation_energy_eV_per_atom": -0.883, "structure_is_from": "the Materials Project"}, {"formula": "ScPd3", "space_group": "Pm-3m", "share_of_atoms": 0.333, "formation_energy_eV_per_atom": -0.867, "structure_is_from": "the Materials Project"}], "energy_above_that_mixture_meV_per_atom": 4}, "structure": {"cell": {"a": 4.064, "c": 12.122}, "sites": [["Y", "2g", 0, 0, 0.3294], ["Sc", "1a", 0, 0, 0], ["Pd", "1c", 0.5, 0.5, 0], ["Pd", "2e", 0, 0.5, 0.5], ["Pd", "2h", 0.5, 0.5, 0.33], ["Pd", "4i", 0, 0.5, 0.1584]], "relaxed_in": "r²SCAN", "before_relaxation": {"source": "a calculated one from the Alexandria database", "space_group": "P4/mmm", "cell": {"a": 4.101, "c": 12.233}, "sites": [["Y", "2g", 0, 0, 0.3292], ["Sc", "1a", 0, 0, 0], ["Pd", "1c", 0.5, 0.5, 0], ["Pd", "2e", 0, 0.5, 0.5], ["Pd", "2h", 0.5, 0.5, 0.3298], ["Pd", "4i", 0, 0.5, 0.1583]]}}, "notes_on_the_results": {"notes": ["The relaxed crystal is itself among the listed phases, one from Alexandria.", "No lower state came from starting with parallel spins."]}, "run_times": {"relaxation_and_ground_state": ["The learned potential PET-MAD, first guess at the structure, which DFT may not use (12 atoms): 9 s on 4 vCPUs (Intel Xeon).", "r²SCAN single point, 5 runs (12 atoms): from 13 s (50 k-points, spin-polarised) to 25 s (432 k-points) on 4 vCPUs (AMD EPYC), summing to 92 s.", "r²SCAN relaxation (12 atoms, 243 k-points, 4 steps): 8 s on 16 vCPUs (AMD EPYC).", "r²SCAN single point with band energies (12 atoms, 256 k-points, bands at 130 k-points): 11 s on 16 vCPUs (AMD EPYC).", "Together these used 12 vCPU-minutes."]}}